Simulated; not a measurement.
{"formula": "Cs2BiGaBr6", "space_group": "I4/m", "property": "effective masses", "method": {"name": "r²SCAN+rVV10 without spin–orbit coupling or phonons, as the bare bands' conductivity masses, averaged over each edge's carriers at 300 K", "program": "The DFT code and BoltzTraP2 26.3.1", "known_error": "In our tests on two lead chalcogenides, of whose gaps spin–orbit coupling takes much, masses without it were about four times the measured ones or more."}, "notes": ["A carrier's mass is the harmonic mean over directions.", "The distance to the next band is the least at one k-point, among the states within 0.1 eV of the edge.", "The remaining notes are on the crystal's structure and ground state.", "The ground state's two gaps alone don't show whether spin–orbit coupling has inverted the bands.", "Without spin–orbit coupling, the gap in r²SCAN+rVV10 of a compound of Pb, Bi or Po can be far wider than the real one, as it is in PbTe and Bi₂Te₃.", "With spin–orbit coupling a gap in r²SCAN+rVV10 is usually too narrow, unless the bands are inverted, so it needn't be nearer the real one than the gap without."], "caution": "Some of these results are doubtful; see the notes after them.", "structure": {"cell": {"a": 8.038, "c": 11.497}, "sites": [["Cs", "4d", 0, 0.5, 0.25], ["Bi", "2a", 0, 0, 0], ["Ga", "2b", 0, 0, 0.5], ["Br", "4e", 0, 0, 0.2485], ["Br", "8h", 0.2168, 0.2808, 0]], "relaxed_in": "r²SCAN+rVV10", "starting_structure": "a calculated one from the Open Quantum Materials Database"}, "values": {"electron_mass_mₑ": 0.22, "electron_masses_by_direction_mₑ": {"in the ab plane": 0.84, "along c": 0.089}, "electron_density_of_states_mass_mₑ": 0.42, "effective_density_of_conduction_states_at_300_K_per_cm3": 6.9e+18, "conduction_bottom_at": "Γ", "distance_to_the_next_conduction_band_eV": 0.02, "hole_mass_mₑ": 0.099, "hole_masses_by_direction_mₑ": {"in the ab plane": 0.1, "along c": 0.09}, "hole_density_of_states_mass_mₑ": 0.091, "effective_density_of_valence_states_at_300_K_per_cm3": 6.9e+17, "valence_top_at": "Γ", "distance_to_the_next_valence_band_eV": 2.49}, "ground_state": {"method": "r²SCAN+rVV10", "program": "dft", "energy_above_hull_meV_per_atom": 81, "magnetic_order": "none"}, "notes_on_the_results": {"notes": ["Spin–orbit coupling, which is left out, takes much of HSE06's gap, so the real masses may be far from these, and even several times lighter.", "With spin–orbit coupling HSE06 leaves little or no gap, so the real crystal may be a semimetal without these band edges."]}, "run_times": {"this_property": ["r²SCAN+rVV10 single point with band energies (10 atoms, 4×4×4 k-mesh, bands at 21 k-points): 19 s on 4 vCPUs (Intel Xeon).", "r²SCAN+rVV10 single point with band energies, 5 runs (10 atoms, 4×4×4 k-mesh): from 10 s to 38 s (both of those: bands at 320 k-points) on 16 vCPUs, summing to 1.8 min.", "BoltzTraP2, band interpolation and Boltzmann transport (10 atoms, 4 bands, 614 irreducible k-points): 10 s on 4 vCPUs (AMD EPYC).", "Together these used 31 vCPU-minutes."]}}